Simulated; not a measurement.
{"formula": "Cs5BrF4", "space_group": "C2/m", "property": "spin–orbit splittings at the band edges", "method": {"name": "r²SCAN with spin–orbit coupling", "program": "dft", "known_error": "In our tests on 11 semiconductors with no atom heavier than tellurium, r²SCAN's split-off energies were typically 5% under the measured ones (in Carrier and Wei, arXiv:cond-mat/0403409), while its gaps are usually too narrow, and its spin splittings have had only one test against measurement (Sakano et al., arXiv:1205.3005)."}, "notes": ["The bands, and so the gap, were made self-consistent with spin–orbit coupling, with no atom moved.", "The crystal has an inversion, which with time reversal keeps every level twofold, so no band's spins are split.", "The remaining notes are on the crystal's structure and ground state.", "The gap of a halide in r²SCAN+rVV10 is typically 25 to 35% too narrow, by our tests."], "caution": "Some of these results are doubtful; see the notes after them.", "values": {"r²SCAN_gap_without_the_coupling_eV": 5.19, "r²SCAN_gap_with_the_coupling_eV": 5.13, "valence_top_at": "Γ", "conduction_bottom_at": "Γ", "valence_spin_splitting_meV": 0, "valence_spin_splitting_coefficient_α_eV_Å": 0, "conduction_spin_splitting_meV": 0, "conduction_spin_splitting_coefficient_α_eV_Å": 0}, "structure": {"cell": {"a": 14.124, "b": 4.327, "c": 11.231, "beta": 118.81}, "sites": [["Cs", "2a", 0, 0, 0], ["Cs", "4i", 0.2081, 0, 0.8295], ["Cs", "4i", 0.3834, 0, 0.6378], ["Br", "2c", 0, 0, 0.5], ["F", "4i", 0.1972, 0, 0.2665], ["F", "4i", 0.4093, 0, 0.1014]], "relaxed_in": "r²SCAN+rVV10", "starting_structure": "a calculated one from the Alexandria database"}, "ground_state": {"method": "r²SCAN+rVV10", "program": "dft", "energy_above_hull_meV_per_atom": 50, "magnetic_order": "none"}, "notes_on_the_results": {"notes": ["Without the coupling, the valence edge at Γ has three levels within 453 meV. With it, the second pair of levels there lies 383 meV lower than the first, and the third 709 meV lower. The closest fit to one threefold level has a split-off energy of 412 meV. That doesn't count as a value, since levels so far apart may be unrelated, and fit by chance.", "Without the coupling, the conduction edge isn't a threefold level that lies clear of the other bands, so it gets no split-off energy."]}, "run_times": {"this_property": ["r²SCAN single point, 2 runs (10 atoms): 10 s (36 k-points) and 14 s (144 k-points) on 4 vCPUs (Intel Xeon).", "r²SCAN single point with band energies (10 atoms, 36 k-points, bands at 83 k-points): 9 s on 16 vCPUs (Intel Xeon).", "r²SCAN single point with band energies (10 atoms, 36 k-points, bands at 5 k-points): 8 s on 4 vCPUs (Intel Xeon).", "r²SCAN+SOC single point with band energies (10 atoms, 36 k-points, with a search for the band edges over many further k-points): 17 s on 16 vCPUs (Intel Xeon).", "Together these used 9.1 vCPU-minutes."]}}